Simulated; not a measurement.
{"formula": "CoCl2·2H2O", "space_group": "C2/m", "property": "electric field gradients and quadrupole couplings", "method": {"name": "r²SCAN+U+rVV10 (U = 2.3 eV on Co)", "program": "dft", "known_error": "In our tests on 74 crystals, none a known magnet or with a U, 83 quadrupole couplings lay typically 10% from the measured ones, but small ones can be far off, and in four salts with nearly degenerate d orbitals Fe's Mössbauer splittings were mostly 1.6 to 3 times too large."}, "notes": ["The gradients are for atoms at rest. Vzz is the tensor's principal value of largest size. A coupling is the size of eQVzz/h, for the isotope's tabulated quadrupole moment Q (Stone, IAEA, INDC(NDS)-0833, 2021).", "The gradients are those of the magnetic state, whose order, uneven filling of the orbitals or slight distortion can give a site a gradient or an asymmetry that the structure's symmetry forbids. Where it makes a site's atoms differ, the largest is given. An NQR line leaves out the hyperfine field of that order, which would split it.", "Our tests had no ²H. Where water or a CH₃, NH₃ or NH₄ group turns, a measured coupling is an average, and can be far smaller.", "The remaining notes are on the crystal's structure and ground state.", "In our tests on oxides, the gap in r²SCAN with a U missed measured ones by 0.5 eV on average, and was about as often too wide as too narrow.", "r²SCAN+U+rVV10 can choose the wrong magnetic order, or give one to a crystal that really has none."], "caution": "The crystal's structure or ground state is in some doubt; see the notes after the results.", "structure": {"cell": {"a": 7.231, "b": 8.457, "c": 3.51, "beta": 97.61}, "sites": [["Co", "2a", 0, 0, 0], ["O", "4g", 0, 0.2395, 0], ["H", "8j", 0.09, 0.3074, 0.1532], ["Cl", "4i", 0.2419, 0, 0.5619]], "relaxed_in": "r²SCAN+U+rVV10 (U = 2.3 eV on Co)", "starting_structure": "a measured one from the Crystallography Open Database"}, "values": {"sites": {"Co": {"Vzz_1e21_V_per_m2": -12.2, "asymmetry": 0.28, "isotope": "59Co", "quadrupole_coupling_size_MHz": 124, "highest_NQR_line_MHz": 26.3}, "O": {"Vzz_1e21_V_per_m2": -15.9, "asymmetry": 0.57, "isotope": "17O", "quadrupole_coupling_size_MHz": 9.84, "highest_NQR_line_MHz": 2.8}, "H": {"Vzz_1e21_V_per_m2": 3.74, "asymmetry": 0.14, "isotope": "2H", "quadrupole_coupling_size_MHz": 0.258, "highest_NQR_line_MHz": 0.203}, "Cl": {"Vzz_1e21_V_per_m2": -4.64, "asymmetry": 0.52, "Vzz_axis": "along b", "isotope": "35Cl", "quadrupole_coupling_size_MHz": 9.16, "highest_NQR_line_MHz": 4.78}}}, "ground_state": {"method": "r²SCAN+U+rVV10", "program": "dft", "energy_above_hull_meV_per_atom": 2, "magnetic_order": "antiferromagnetic"}, "notes_on_the_results": {"notes": ["By Löwdin's projections, Cl's p orbital along the axis of Vzz holds 1.91 electrons, and the two across it 1.86 each on average. These counts move charge from anions to cations, so they compare only between sites with like neighbours, and to about 0.03 electron. In our tests an imbalance of under 0.2 electron followed the gradient poorly.", "The remaining notes are on the crystal's structure and ground state.", "The electrons with a U may settle in several states, and this is the lowest that a search found in this cell."]}, "run_times": {"this_property": ["r²SCAN+U+rVV10 single point with electric field gradients (18 atoms, 192 k-points, spin-polarised): 22 s on 16 vCPUs (AMD EPYC).", "r²SCAN+U+rVV10 single point (18 atoms, 192 k-points, spin-polarised): 31 s on 16 vCPUs (AMD EPYC).", "Together these used 14 vCPU-minutes."]}}